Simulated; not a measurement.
{"formula": "Ca2Co2GeN", "space_group": "Immm", "property": "relaxed structure and formation energy", "method": {"name": "r²SCAN", "program": "dft", "known_error": "On magnetic metals in our tests, it missed measured formation enthalpies by 0.08 eV per atom and volumes by 2% on average. Its competing phases and elements may have used any of our builds. Put on one zero, their energies agreed within 0.13 meV per atom in nine of ten, but about one magnetic run in fifty ended in another state."}, "notes": ["A learned potential took the relaxation's first steps, and DFT finished it. No distortion of lower symmetry was looked for, except any that an order of spins or orbitals brings, so the crystal may be unstable against one.", "The hull is built from a list of measured and predicted phases of these elements, in the same method. Most of those were relaxed by a learned potential and then loosely by DFT, which in a few left the potential's cell as it was.", "In our tests the cohesive energies of 22 transition metals missed by 0.4 eV per atom on average, and a compound carries its elements' errors in proportion.", "The states at the Fermi level are averaged over about 0.1 eV.", "Our list of phases has no other structure of this formula, so none was compared.", "r²SCAN can give a metal moments that are too large, or that the real one lacks, and can choose the wrong order.", "r²SCAN puts the magnetic metals Cr, Fe and Co too low in energy beside many of their compounds, so this crystal's energy above the hull may be too high."], "structure": {"cell": {"a": 3.924, "b": 6.006, "c": 8.779}, "sites": [["Ca", "4i", 0, 0, 0.317], ["Co", "4g", 0, 0.2084, 0], ["Ge", "2b", 0, 0.5, 0.5], ["N", "2d", 0.5, 0, 0.5]], "relaxed_in": "r²SCAN", "before_relaxation": {"source": "a calculated one, made by putting other elements into a structure from the Materials Project or the Crystallography Open Database and relaxing it with the learned potential PET-OMat", "space_group": "Immm", "cell": {"a": 3.856, "b": 6.1, "c": 8.883}, "sites": [["Ca", "4i", 0, 0, 0.3143], ["Co", "4g", 0, 0.2149, 0], ["Ge", "2b", 0, 0.5, 0.5], ["N", "2d", 0.5, 0, 0.5]]}}, "values": {"formation_energy_eV_per_atom": -0.567, "energy_above_hull_meV_per_atom": 40, "cohesive_energy_eV_per_atom": 4.28, "band_gap_eV": 0.0, "states_at_fermi_level_per_eV_per_atom": 0.24, "unenhanced_sommerfeld_coefficient_mJ_per_K2_per_mol_of_atoms": 0.56, "density_g_per_cm3": 4.57, "volume_Å3_per_atom": 17.24, "magnetic_order": "antiferromagnetic", "kind_of_order_is_decided_in_this_method": true, "net_moment_μB_per_formula_unit": 0.0, "dimensions_of_bonding": 3, "is_polar": false, "nearest_neighbours_Å": {"Co–N": 1.75, "Co–Ge": 2.33, "Ca–N": 2.54}, "neighbours": {"Ca": "2 N at 2.54 Å (101° apart), 6 Co (2 at 3.05 and 4 at 3.08 Å), 1 Ca at 3.21 Å and 4 Ge at 3.41 Å", "Co": "1 N at 1.75 Å, 2 Ge at 2.33 Å, 1 Co at 2.50 Å and 6 Ca (2 at 3.05 and 4 at 3.08 Å)", "Ge": "4 Co at 2.33 Å and 8 Ca at 3.41 Å", "N": "2 Co at 1.75 Å (180° apart) and 4 Ca at 2.54 Å [NCo₂Ca₄ octahedron, angles 79 to 101°]"}, "shortest_distances_of_other_pairs_Å": {"Ge–Ge": 3.92}, "lowest_mixture_of_other_formulas": [{"formula": "CaCoN", "space_group": "P4_2/mmc", "share_of_atoms": 0.5, "formation_energy_eV_per_atom": -0.709, "structure_is_by_analogy": true}, {"formula": "CaGe", "space_group": "Cmcm", "share_of_atoms": 0.333, "formation_energy_eV_per_atom": -0.757, "structure_is_from": "the Materials Project"}, {"formula": "Co", "share_of_atoms": 0.167}], "energy_above_that_mixture_meV_per_atom": 40}, "notes_on_the_results": {"notes": ["The formation energy is relative to fcc Ca, ferromagnetic fcc Co (lower in r²SCAN than its usual form), diamond Ge and N₂ molecules.", "It has no gap, as the valence and conduction bands overlap, by at least 0.21 eV."]}, "run_times": {"relaxation_and_ground_state": ["The learned potential PET-OMat, first guess at the structure, which DFT may not use (6 atoms): 11 s on 4 vCPUs (AMD EPYC).", "r²SCAN single point, 15 runs: from 5 s (6 atoms, 96 k-points, spin-polarised) to 50 s (6 atoms, 864 k-points, spin-polarised) on 4 vCPUs, summing to 4.5 min.", "r²SCAN single point, 14 runs (spin-polarised): from 4 s (12 atoms, 144 k-points, light settings) to 18 s (12 atoms, 540 k-points) on 16 vCPUs (AMD EPYC), summing to 1.9 min.", "r²SCAN relaxation (6 atoms, 360 k-points, spin-polarised, 6 steps): 19 s on 4 vCPUs (AMD EPYC 9R45).", "r²SCAN relaxation, 9 runs (spin-polarised): from 7 s (6 atoms, 360 k-points, 6 steps) to 78 s (12 atoms, 540 k-points, 5 steps) on 16 vCPUs, summing to 4.2 min.", "r²SCAN single point with band energies, 2 runs (12 atoms, 480 k-points, spin-polarised): 14 s (bands at 24 k-points) and 46 s (bands at 327 k-points) on 16 vCPUs (AMD EPYC).", "Together these used 2.2 vCPU-hours."]}}